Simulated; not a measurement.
{"formula": "Fr2TlCrF6", "space_group": "Fm-3m", "property": "electric field gradients and quadrupole couplings", "method": {"name": "r²SCAN+U (U = 1 eV on Cr)", "program": "dft", "known_error": "In our tests on 74 crystals, none a known magnet or with a U, 83 quadrupole couplings lay typically 10% from the measured ones, but small ones can be far off, and in four salts with nearly degenerate d orbitals Fe's Mössbauer splittings were mostly 1.6 to 3 times too large."}, "notes": ["The gradients are for atoms at rest. Vzz is the tensor's principal value of largest size.", "Spin–orbit coupling is left out, which can move the gradients at and beside Tl. In our tests it moved some heavy elements' by next to nothing, and Bi's in Bi₂Se₃ by over half.", "The gradients are those of the magnetic state, whose order, uneven filling of the orbitals or slight distortion can give a site a gradient or an asymmetry that the structure's symmetry forbids. Where it makes a site's atoms differ, the largest is given.", "The remaining notes are on the crystal's structure and ground state.", "Nearly all the compounds of Fr from which the hull is built are copies of like elements' compounds, so a missing competing phase is likelier than usual.", "In our tests on five chlorides and bromides, the gap in r²SCAN with a U was up to 1.5 eV too narrow. We have tested no fluoride, whose gap may be several eV too narrow.", "With spin–orbit coupling a gap in r²SCAN+U is usually too narrow, so it needn't be nearer the real one than the gap without.", "r²SCAN+U can choose the wrong magnetic order, or give one to a crystal that really has none."], "caution": "The crystal's structure or ground state is in some doubt; see the notes after the results.", "values": {"sites": {"Fr": {"Vzz_1e21_V_per_m2": 0.0}, "Tl": {"Vzz_1e21_V_per_m2": 0.0}, "Cr": {"Vzz_1e21_V_per_m2": 0.0}, "F": {"Vzz_1e21_V_per_m2": 8.22, "asymmetry": 0.0, "Vzz_axis": "along ⟨100⟩ (towards a neighbouring Cr)"}}}, "structure": {"cell": {"a": 9.256}, "sites": [["Fr", "8c", 0.25, 0.25, 0.25], ["Tl", "4a", 0, 0, 0], ["Cr", "4b", 0.5, 0.5, 0.5], ["F", "24e", 0.292, 0, 0]], "relaxed_in": "r²SCAN+U (U = 1 eV on Cr)", "starting_structure": "a guess, made by putting other elements into another crystal's structure, with its cell estimated from like compounds, by learned potentials and a fit to DFT's volumes"}, "ground_state": {"method": "r²SCAN+U", "program": "dft", "energy_above_hull_meV_per_atom": 0, "magnetic_order": "ferromagnetic", "kind_of_order_is_decided_in_this_method": false}, "notes_on_the_results": {"notes": ["Among the atoms of F, Vzz lies along 3 different directions.", "By Löwdin's projections, F's p orbital along the axis of Vzz holds 1.80 electrons, and the two across it 1.95 each on average. These counts move charge from anions to cations, so they compare only between sites with like neighbours, and to about 0.03 electron. In our tests an imbalance of under 0.2 electron followed the gradient poorly.", "The remaining notes are on the crystal's structure and ground state.", "The magnetic order is undecided, since the lowest states are too close to rank with confidence.", "The gap depends on the order: in r²SCAN+U and on the same k-points, another state, with opposed spins and no net moment, has a gap that is 0.15 eV wider."]}, "run_times": {"this_property": ["r²SCAN+U single point with electric field gradients (10 atoms, 6×6×6 k-mesh, spin-polarised): 15 s on 4 vCPUs (AMD EPYC).", "r²SCAN+U single point (10 atoms, 6×6×6 k-mesh, spin-polarised): 16 s on 4 vCPUs (AMD EPYC).", "Together these used 2.1 vCPU-minutes."]}}